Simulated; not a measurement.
{"formula": "Ba3Ti2MoO9", "space_group": "C2/m", "property": "orbital make-up of the electronic states", "method": {"name": "r²SCAN+U (U = 1.4 eV on Ti and 2.7 eV on Mo), with Löwdin's projections of the states", "program": "our DFT code", "known_error": "In our tests on eleven compounds of Cr to Ni, VASP's U, which acts on other orbitals than our DFT code's, gave the d states 1 to 9 points more of the valence edge, in one made the lowest empty state another band's, and moved the d states' centre up by up to 0.4 eV and the anion's p down by up to 0.6 in the five where those were compared, while another choice of orbitals often changes a share by 10 to 60% of itself."}, "notes": ["Our DFT code projects the states on free atoms' orbitals, made orthogonal by Löwdin's method, and our own script averages over energy, so counts and shares are approximate.", "A shell's centre is the mean energy of the middle 80% of its filled states, over all its element's atoms, and its marks are the means around their 10% and 90% points. Its count includes its share of the bonds, so a formally empty shell has one too.", "What a shell has below the lowest energy that is counted, as in the 2s bands of N, O and F, is left out, so its count can be short.", "Energies are from the valence-band top, and states are counted down to −12 eV, or −17 for Ba 5p. A shell may have gaps between its marks, so its centre is a mean and needn't be a level. Weight in a distant band can pull a mark far out, and the centre too.", "The U lowers the filled states of the shell that it acts on and raises the empty ones, so these figures depend on its size.", "The shares of the highest filled and the lowest empty state are means over any states that are degenerate with them. Those within 0.3 eV can differ, since a flatter band nearby can outweigh that state.", "The rest of the states lies in shells that aren't named, such as most elements' outer s, or in no orbital, as between the atoms. Most metals' empty p shells aren't projected on, so their neighbours' counts and shares take in part of that weight.", "The empty d shell of Ba is projected on for the shares, and not for the counts.", "The d shell of Ba is wide enough to take in part of the neighbours' states, so its weight in the filled states can be too high.", "These states are calculated without spin–orbit coupling, which would split Ba 5p.", "The remaining notes are on the crystal's structure and ground state.", "The gap in r²SCAN+U may be too narrow, but a U on Mo or W can also open a gap in a crystal that is really a metal.", "r²SCAN+U can choose the wrong magnetic order, or give one to a crystal that really has none.", "With a U, an order of the d orbitals can distort a crystal far more than it really does."], "caution": "The crystal's structure or ground state is in some doubt; see the notes after the results.", "structure": {"cell": {"a": 9.897, "b": 5.672, "c": 6.98, "beta": 90.66}, "sites": [["Ba", "2a", 0, 0, 0], ["Ba", "4i", 0.3334, 0, 0.6683], ["Ti", "4i", 0.3314, 0, 0.1642], ["Mo", "2c", 0, 0, 0.5], ["O", "2b", 0, 0.5, 0], ["O", "4e", 0.25, 0.25, 0], ["O", "4i", 0.1735, 0, 0.3262], ["O", "8j", 0.0825, 0.2515, 0.6687]], "relaxed_in": "r²SCAN+U (U = 1.4 eV on Ti and 2.7 eV on Mo)", "starting_structure": "a calculated one from the Alexandria database"}, "values": {"filled_shells": {"Ba 5p": {"electrons_per_atom": 5.9, "centre_eV": -11.39, "lower_mark_eV": -11.7, "upper_mark_eV": -9.5}, "Ti 3d": {"electrons_per_atom": 2.0, "centre_eV": -4.13, "lower_mark_eV": -5.5, "upper_mark_eV": -2.3}, "Mo 4d": {"electrons_per_atom": 3.8, "centre_eV": -3.88, "lower_mark_eV": -5.8, "upper_mark_eV": -0.2}, "O 2p": {"electrons_per_atom": 5.1, "centre_eV": -3.3, "lower_mark_eV": -5.3, "upper_mark_eV": -1.7}}, "shares_within_0.3_eV_of_the_valence_band_top_percent": {"Mo 4d": 44, "O 2p": 44, "Ti 3d": 7, "Ba 5d": 3, "the rest": 2}, "shares_within_0.3_eV_of_the_conduction_band_bottom_percent": {"Mo 4d": 45, "Ti 3d": 42, "O 2p": 9, "Ba 5d": 3, "the rest": 1}, "shares_of_the_highest_filled_state_percent": {"O 2p": 50, "Mo 4d": 43, "Ti 3d": 4, "Ba 5d": 2, "the rest": 2}, "shares_of_the_lowest_empty_state_percent": {"Ti 3d": 47, "Mo 4d": 45, "O 2p": 4, "Ba 5d": 3, "the rest": 1}}, "ground_state": {"method": "r²SCAN+U", "program": "our DFT code", "energy_above_hull_meV_per_atom": 4, "magnetic_order": "antiferromagnetic"}, "notes_on_the_results": {"notes": ["The highest energy at which Ba 5p holds most of the states is −11.01 eV, and the next band begins 4.90 eV above that.", "The remaining notes are on the crystal's structure and ground state.", "The crystal's relaxation began in space group P-3m1 with 15 atoms in the primitive cell, and didn't keep that symmetry.", "The electrons with a U may settle in several states, and this is the lowest that a search found in this cell."]}, "run_times": {"this_property": ["Our DFT code, r²SCAN+U single point with density of states, 2 runs (30 atoms, 96 k-points, 539-point k-mesh for the density of states, spin-polarised): 5.0 to 6.5 min each on 16 vCPUs (AMD EPYC).", "Of these, the runs added for the analysis of the shells (methods run: r²SCAN+U) used 1.7 vCPU-hours.", "Of these, the runs added for the analysis of the band edges (methods run: r²SCAN+U) used 79 vCPU-minutes.", "A calculation may also rest on runs that weren't added for it."]}}